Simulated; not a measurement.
{"step": "the O vacancy + H₂ → 2 H on its cations", "site": "a vacancy of O", "place": "2.4 Å into the amorphous In₃GaZn₂O₈ from interface 2, amorphous In₃GaZn₂O₈ over amorphous Al₂O₃", "stack": "amorphous Al₂O₃ on amorphous In₃GaZn₂O₈", "series": ["the reactions of one O vacancy (at O76, a vacancy of O) in a stack of amorphous Al₂O₃ on amorphous In₃GaZn₂O₈, by the reagent", "the step the O vacancy + H₂ → 2 H on its cations, at the O vacancy of amorphous In₃GaZn₂O₈ in a stack of amorphous Al₂O₃ on amorphous In₃GaZn₂O₈, by its depth at interface 2, amorphous In₃GaZn₂O₈ over amorphous Al₂O₃", "the O vacancy + H₂ → 2 H on its cations, at the vacancy that O76 leaves in a stack of amorphous Al₂O₃ on amorphous InGa₃Zn₂O₈, and in stacks made from the same glass, by the channel's share of In among In and Ga"], "model": "The clean cell has 270 atoms and is 11.0 × 11.0 Å in the plane. It repeats 15 Å of amorphous In₃GaZn₂O₈ and 12 Å of amorphous Al₂O₃, with no vacuum. The periodic stack has 15 Å of amorphous In₃GaZn₂O₈ and 12 Å of amorphous Al₂O₃, with two abrupt interfaces and no hydrogen. Both glasses were melted and quenched together, with walls to keep their cations from mixing, on the learned potential NEP89, and then annealed on the learned potential PET-MAD, while a restraint kept the layers from polarising along the normal. This one was chosen from 8 that r²SCAN relaxed, by their energies, gaps, built-in fields and odd coordinations. It was quenched as InGaZnO₄, and In then replaced half of the Ga, evenly in depth and on the sites with more neighbours. r²SCAN aged it by keeping whichever of 882 local disturbances lowered it, and relaxed its atoms and its period at a fixed area. The glass rearranged on that replacement, with atoms moving by up to 2.1 Å, so a site may have other neighbours than in the InGaZnO₄ stack. It is one model of many possible local structures.", "method": "Plane-wave PAW DFT in our DFT code, with waves that fade out about a cutoff of 510 eV and end at 561, the one k-point (¼, ¼, ¼) and 0.01 eV of Gaussian smearing. A model of springs sketched routes for this step, with its possible partners and the sides from which they meet. A learned potential followed those, and proposed 2 routes. The meta-GGA r²SCAN took a single point at each one's top, and relaxed the ends of each, with all atoms free in a fixed lattice. It ran a climbing-image nudged elastic band of five inner images on 2 of them, and the one with about the lowest top is given, with a preference for the named bonds and for low ends. The screened hybrid HSE06 then relaxed that route's ends and band again. The values in the double range-separated hybrid HISS are single points on HSE06's structures. The values in r²SCAN+rVV10 and the GGA RPBE are single points on r²SCAN's structures. The periodic images of each stage's fitted dipole are removed by this study's own model of layered dielectrics. Every functional's start, top and end were solved with a search for lower electronic states. This is one step at one site of one model, and another mechanism can be lower. The energies have no vibrations, tunnelling or temperature.", "known_errors": "Against 10 measured activation energies of H₂'s reaction with dangling bonds and of the H's loss, with zero-point terms, HSE06 was 0.35 eV off on average (16% of their size). That missed our marks, but beat predicting no change between like cases. The others' mean misses were: HISS 0.36 eV (17%), r²SCAN 0.39 eV (18%). At the Si and Ge of a channel, its barriers counted from H₂ in the gas were on average 0.33 eV too low (21%), and its energies to free an H atom 0.48 eV too high (18%). Some of the measured barriers count from H₂ dissolved in the oxide, which could move that first error by 0.1 eV (6%) either way. Those are all in Si, SiGe, SiC or SiO₂, and no other material's, passivant's or step's energy was checked. In 162 cases drawn at random, a wider search from another seed found a top over 0.1 eV lower in r²SCAN for 11, by up to 1.05 eV (65% of its barrier). In 124 cases, VASP's r²SCAN barrier on the same structures differed by 0.01 eV on average (0.9%). A site alone was relaxed once from the clean stack's structure, with no search for lower forms. ", "conventions": "The reaction energy is the end's less the start's. Each is this route's own local minimum, with the reactants or the products side by side, and their lowest form can lie well under it. Atoms keep their numbers in the clean stack, but for added ones and the site's own H, which follow those, and z runs across the layers. Each near atom is given in one periodic image, so a bond may cross the cell's edge. An IAO charge is an atom's charge in our DFT code's intrinsic atomic orbitals.", "bonds_in_HSE06": {"broken": ["Ga20–In28", "Zn46–O77", "Al165–O222", "H271–H272"], "formed": ["Ga20–H271", "In28–H271", "In28–H272", "Zn46–O136"]}, "barrier_eV": {"HSE06": 1.52, "HISS": 1.68, "r²SCAN": 1.37, "r²SCAN+rVV10": 1.36, "RPBE": 1.35}, "reverse_barrier_eV": {"HSE06": 1.09, "HISS": 1.49, "r²SCAN": 0.91, "r²SCAN+rVV10": 0.88, "RPBE": 0.47}, "reaction_energy_eV": {"HSE06": 0.44, "HISS": 0.19, "r²SCAN": 0.46, "r²SCAN+rVV10": 0.48, "RPBE": 0.89}, "eV over the neutral site alone and H₂ in the gas": {"start": {"HSE06": 0.66, "HISS": 0.64, "r²SCAN": 0.58, "r²SCAN+rVV10": 0.45, "RPBE": 0.88}, "end": {"HSE06": 1.09, "HISS": 0.83, "r²SCAN": 1.04, "r²SCAN+rVV10": 0.94, "RPBE": 1.76}}, "agreement_of_the_functionals": {"spread_of_the_barrier": "0.33 eV, or 22% of HSE06's barrier", "all_give_the_reaction_energy_one_sign": true}, "paths": {"HSE06": {"distance_along_it_angstrom": [0.0, 1.75, 3.38, 4.88, 6.24, 8.51, 10.48], "uncorrected_energy_eV": [0.0, 0.46, 1.51, 1.0, 0.93, 0.87, 0.44], "lengths_angstrom": {"Ga20–In28": [2.84, 3.08, 3.49, 3.66, 3.83, 3.68, 3.28], "Ga20–H271": [3.94, 3.53, 2.78, 2.58, 1.65, 1.62, 1.69], "In26–H272": [5.09, 3.84, 3.12, 2.57, 2.48, 3.79, 4.03], "In28–H271": [2.8, 2.73, 2.89, 2.99, 3.09, 2.46, 1.83], "In28–H272": [2.6, 2.25, 1.93, 1.75, 1.69, 1.81, 1.77], "Zn46–O77": [2.15, 2.41, 2.58, 2.67, 2.57, 2.75, 2.78], "Zn46–O136": [2.62, 2.35, 2.24, 2.21, 2.17], "Zn48–H271": [3.02, 2.45, 1.76, 1.62, 1.74, 2.05, 2.81], "Al165–O222": [2.14, 2.08, 2.11, 2.1, 2.03, 2.12, 2.79], "H271–H272": [0.75, 0.75, 1.06, 2.22, 1.72, 2.14, 2.6]}}, "r²SCAN": {"distance_along_it_angstrom": [0.0, 1.76, 3.63, 5.03, 6.15, 8.47, 10.47], "uncorrected_energy_eV": [0.0, 0.34, 1.35, 1.01, 0.9, 0.85, 0.46], "lengths_angstrom": {"Ga20–In28": [2.83, 3.16, 3.53, 3.67, 3.82, 3.68, 3.3], "Ga20–H271": [3.94, 3.6, 2.76, 2.34, 1.66, 1.62, 1.67], "In26–H272": [5.06, 3.83, 3.08, 2.55, 2.41, 3.78, 4.04], "In28–H271": [2.81, 2.78, 2.9, 3.06, 3.1, 2.49, 1.84], "In28–H272": [2.6, 2.26, 1.93, 1.75, 1.7, 1.78], "Zn46–O77": [2.17, 2.52, 2.57, 2.66, 2.54, 2.72, 2.75], "Zn46–O136": [2.58, 2.28, 2.25, 2.19, 2.19], "Zn48–H271": [3.03, 2.52, 1.73, 1.6, 1.73, 2.02, 2.76], "Al165–O222": [2.19, 2.11, 2.13, 2.12, 2.05, 2.15, 2.87], "H271–H272": [0.75, 0.75, 1.08, 2.09, 1.77, 2.14, 2.57]}}}, "hydrogen's_vibrations_in_r²SCAN": {"moving_atoms_with_all_others_held": ["H271", "H272"], "harmonic_modes_per_cm": {"start": [343, 458, 490, 610, 739, 4269], "top": ["600i", 677, 757, 902, 1077, 1241], "end": [505, 647, 820, 890, 1678, 1863], "H₂ in the gas": [4437]}, "zero_point_energy_to_add_eV": {"barrier": {"H": -0.14, "D": -0.099}, "top_over_H₂_in_the_gas": {"H": 0.01, "D": 0.01}, "reverse_barrier": {"H": -0.108, "D": -0.077}, "reaction_energy": {"H": -0.031, "D": -0.022}}}, "rates": {"about": "Estimates as (kT/h) exp(−barrier/kT), with any zero-point term above, and with no entropy or tunnelling. They are for atoms that already lie as at that end, so the supply of a reactant isn't in them. A barrier under 0.15 eV has none, nor has a path with no top between its ends, or an end that is held or that lies over a dip. The isotope ratio is from the harmonic partition functions of the modes above. An error of 0.1 eV is a factor of 18 at 125 °C, and of 6 at 400 °C.", "forward at 125 °C": {"log10_per_second": {"HSE06": -4.5, "HISS": -6.6, "r²SCAN": -2.7, "r²SCAN+rVV10": -2.5, "RPBE": -2.4}, "spread_in_decades": 4.2, "rate_over_that_with_D_for_every_moving_H": 4.8}, "forward at 400 °C": {"log10_per_second": {"HSE06": 2.8, "HISS": 1.6, "r²SCAN": 3.9, "r²SCAN+rVV10": 4.0, "RPBE": 4.1}, "spread_in_decades": 2.5, "rate_over_that_with_D_for_every_moving_H": 2.9}, "reverse at 125 °C": {"log10_per_second": {"HSE06": 0.5, "HISS": -4.6, "r²SCAN": 2.8, "r²SCAN+rVV10": 3.1, "RPBE": 8.3}, "spread_in_decades": 12.9, "rate_over_that_with_D_for_every_moving_H": 2.7}, "reverse at 400 °C": {"log10_per_second": {"HSE06": 5.8, "HISS": 2.8, "r²SCAN": 7.1, "r²SCAN+rVV10": 7.4, "RPBE": 10.4}, "spread_in_decades": 7.6, "rate_over_that_with_D_for_every_moving_H": 1.9}}, "electrons_in_HSE06": {"gap of amorphous In₃GaZn₂O₈, eV": 2.26, "start": {"iao_charges": {"H271": 0.05, "H272": 0.0, "Ga20": 0.82, "Zn48": 1.51, "In28": 0.71, "In26": 1.19}, "localised orbitals over the valence edge of amorphous In₃GaZn₂O₈": [{"eV": 1.22, "spin": "both", "filling": 1.0, "largest_shares": {"In28": 0.3, "Ga20": 0.1, "O77": 0.09, "O67": 0.07}}]}, "top": {"iao_charges": {"H271": -0.23, "H272": -0.04, "Ga20": 0.96, "Zn48": 1.48, "In28": 0.83, "In26": 1.21}, "localised orbitals over the valence edge of amorphous In₃GaZn₂O₈": [{"eV": 1.77, "spin": "both", "filling": 1.0, "largest_shares": {"H271": 0.18, "In28": 0.15, "H272": 0.14, "O121": 0.07}}]}, "end": {"iao_charges": {"H271": -0.21, "H272": -0.2, "Ga20": 0.92, "Zn48": 1.51, "In28": 0.96, "In26": 1.21}, "localised orbitals over the valence edge of amorphous In₃GaZn₂O₈": [{"eV": 0.42, "spin": "both", "filling": 1.0, "largest_shares": {"H272": 0.31, "O114": 0.15, "H271": 0.11, "O135": 0.07}}]}}, "ends_in_HSE06": {"start": [{"atom": "H271", "bonds_angstrom": {"H272": 0.748}}, {"atom": "H272", "bonds_angstrom": {"H271": 0.748}}, {"atom": "Ga20", "bonds_angstrom": {"O67": 1.894, "O87": 1.895, "O265": 1.933, "O63": 2.026, "In28": 2.845}}, {"atom": "Zn48", "bonds_angstrom": {"O93": 1.936, "O121": 1.987, "O247": 1.994, "O67": 2.061}, "bond_angles_degrees": [91.4, 96.6, 102.9, 108.1, 127.5, 133.4]}, {"atom": "In28", "bonds_angstrom": {"O114": 2.108, "O214": 2.267, "O77": 2.425, "Ga20": 2.845}, "bond_angles_degrees": [77.0, 81.0, 94.4, 118.0, 145.8, 146.0]}, {"atom": "In26", "bonds_angstrom": {"O93": 2.086, "O80": 2.103, "O69": 2.114, "O87": 2.273, "O198": 2.305}}], "end": [{"atom": "H271", "bonds_angstrom": {"Ga20": 1.686, "In28": 1.833}, "bond_angles_degrees": [137.6]}, {"atom": "H272", "bonds_angstrom": {"In28": 1.772}}, {"atom": "Ga20", "bonds_angstrom": {"H271": 1.686, "O265": 1.892, "O67": 1.893, "O87": 1.896, "O63": 2.054}}, {"atom": "Zn48", "bonds_angstrom": {"O93": 1.926, "O121": 2.002, "O247": 2.03, "O67": 2.065}, "bond_angles_degrees": [88.0, 97.8, 100.5, 112.2, 124.8, 134.7]}, {"atom": "In28", "bonds_angstrom": {"H272": 1.772, "H271": 1.833, "O114": 2.119, "O214": 2.134, "O77": 2.151}}, {"atom": "In26", "bonds_angstrom": {"O93": 2.067, "O80": 2.1, "O69": 2.109, "O87": 2.254, "O198": 2.255}}]}, "near_atoms_in_HSE06_angstrom": {"start": {"H272": [-1.85, 0.73, 0.13], "H271": [-2.14, 0.18, -0.29], "In28": [0.45, 0.9, -1.06], "Zn48": [-0.4, -2.12, 0.56], "Ga20": [1.36, 0.11, 1.51], "O67": [-0.3, -0.65, 2.0], "O93": [0.39, -2.33, -1.19], "O77": [-0.11, 2.91, 0.16], "O87": [2.67, -1.17, 1.05], "O114": [-1.15, 1.71], "In26": [2.4, -1.77, -1.13], "In34": [-2.46, -0.76, 2.13], "O63": [2.44, 1.79, 1.15], "O214": [1.5, 0.03, -2.87], "O121": [-2.38, -2.1, 0.35], "O231": [-2.82, 1.32, 2.06], "Al181": [0.53, -2.85], "O247": [0.68, -3.37, 1.69], "O80": [3.57, -0.03, -1.33], "O135": [-3.23, -0.54, -1.88], "In22": [-1.61, 3.02, 1.8], "Zn49": [3.49, 2.01, -0.6], "O194": [-1.22, -0.54, -3.84], "O265": [1.92, 0.39, 3.34], "Ga5": [-3.05, -2.44, -1.42], "Zn46": [-1.5, 3.47, -1.38], "O243": [-1.89, -2.67, 3.24], "O65": [-2.95, 3.4, 0.02], "Zn42": [4.48, -0.59, 1.74], "O198": [3.26, -3.7, -0.23], "Zn52": [3.31, 1.81, 2.92], "O256": [-4.85, -0.4, 0.69], "O69": [3.29, -2.82, -2.73], "Zn45": [0.08, -5.09, 1.09], "O222": [1.02, -1.73, -4.99], "O136": [-3.59, 4.06, -2.84], "Al165": [0.07, -3.53, -5.65]}, "top, those over 0.1 Å from the start": {"H272": [0.0, 0.0, 0.0], "H271": [-0.8, -0.53, 0.45], "In28": [0.58, 1.32, -1.29], "Zn48": [-0.55, -2.26, 0.39], "Ga20": [1.49, 0.15, 1.87], "O67": [-0.11, -0.4, 2.67], "O93": [0.35, -2.37, -1.31], "O114": [-1.25, 1.79, -2.22], "In34": [-2.21, -0.72, 2.1], "O121": [-2.53, -2.29, 0.31], "O231": [-2.67, 1.28, 1.74], "O247": [0.62, -3.24, 1.63], "In22": [-1.55, 3.05, 1.72], "O265": [2.19, 0.51, 3.58], "Ga5": [-3.13, -2.45, -1.48], "Zn46": [-1.84, 3.53, -1.59], "O65": [-3.01, 3.48, -0.01], "Zn52": [3.52, 1.91, 2.94], "O256": [-4.93, -0.38, 0.64]}, "end, those over 0.1 Å from the start": {"H272": [-1.17, -0.19, -1.01], "H271": [1.21, 0.14, -0.04], "In28": [0.09, 1.04, -1.17], "Ga20": [1.49, 0.04, 1.62], "O67": [-0.21, -0.73, 1.99], "O93": [0.51, -2.4, -1.21], "O77": [0.0, 2.7, 0.19], "O87": [2.78, -1.25, 1.12], "O114": [-1.35, 1.97, -2.42], "In26": [2.5, -1.84, -1.03], "In34": [-2.38, -0.81, 2.07], "O63": [2.55, 1.74, 1.19], "O214": [1.34, 0.42, -2.79], "O231": [-2.69, 1.22, 1.75], "O135": [-3.34, -0.57, -1.92], "O265": [2.0, 0.38, 3.41], "Zn46": [-1.89, 3.62, -1.63], "Zn42": [4.55, -0.63, 1.81], "Zn52": [3.44, 1.79, 2.94], "O222": [1.35, -1.54, -4.7], "Al165": [-0.06, -3.73, -5.72]}}, "other_routes_in_r²SCAN": ["Its top lies 0.00 eV over the given one's."], "run_times": ["r²SCAN relaxation in our DFT code (270 atoms): 64 s on 16 vCPUs (AMD EPYC).", "r²SCAN single point with a search for lower states in our DFT code, 5 runs (269 to 271 atoms): 129 to 270 s each on 16 vCPUs (AMD EPYC, Intel Xeon).", "sketches of the reaction's routes from a model of springs: 4 s on 2 vCPUs (AMD EPYC).", "searches for saddles and their ends with a learned potential, and not DFT (271 atoms): 152 s on one shared H100.", "r²SCAN single point in our DFT code, 2 runs (271 atoms): 98 to 103 s each on 16 vCPUs (Intel Xeon).", "r²SCAN relaxation of a reaction's end in our DFT code, 5 runs (269 to 271 atoms): 105 to 279 s each on 16 vCPUs (AMD EPYC, Intel Xeon).", "r²SCAN elastic band in our DFT code, 2 runs (271 atoms): 1,023 to 3,632 s each on 16 vCPUs (AMD EPYC, Intel Xeon).", "HSE06 relaxation in our DFT code (270 atoms): 32 s on one H200.", "HSE06 single point with a search for lower states in our DFT code (270 atoms): 598 s on 32 vCPUs (AMD EPYC).", "HSE06 relaxation of a reaction's end in our DFT code, 3 runs (269 to 271 atoms): 15 to 21 s each on one H200.", "HSE06 elastic band in our DFT code (271 atoms): 197 s on one H200.", "HSE06 single point with a search for lower states in our DFT code, 4 runs (269 to 271 atoms): 35 to 37 s each on one H200.", "HISS single point with a search for lower states in our DFT code, 4 runs (269 to 271 atoms): 50 to 75 s each on one H200.", "HISS single point with a search for lower states in our DFT code (270 atoms): 909 s on 32 vCPUs (Intel Xeon).", "RPBE single point with a search for lower states in our DFT code, 5 runs (269 to 271 atoms): 90 to 314 s each on 16 vCPUs (AMD EPYC, Intel Xeon).", "r²SCAN+rVV10 single point with a search for lower states in our DFT code, 5 runs (269 to 271 atoms): 127 to 187 s each on 16 vCPUs (AMD EPYC, Intel Xeon).", "r²SCAN displacements of hydrogen in our DFT code, 3 runs (271 atoms): 414 to 701 s each on 16 vCPUs (AMD EPYC, Intel Xeon)."]}